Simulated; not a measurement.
{"formula": "BN", "space_group": "F-43m", "property": "a dopant's or impurity's charge states, levels and formation energy", "of": {"defect": "Cl on N's site"}, "series": ["Guests on N's site in BN (F-43m)", "Cl on N's site in different crystals"], "results": {"r²SCAN": {"method": {"name": "r²SCAN supercell at one k-point, searched from several starting structures in PBEsol, corrected for its size, and set against HSE06's band edges, with the energies of the states that are stable or nearly so from a larger supercell of 280 atoms", "program": "VASP 6.6.1 for the supercells and the alignment of the band edges, and our DFT code for the host's permittivities, gap in HSE06 and competing phases, with our own scripts for the search, the relaxations and the size correction", "known_error": "As it's run here, against 16 measured levels of s and p elements on a site (12 in Si or Ge), this method was 0.09 eV off on average, or 7% of the gap (34% at worst), where guessing mid-gap is 31% off. That passed our mark. It gave no value for 2 more. The tests of the method as it's run here weren't blind: the calculation, and our rules for which values count, were refined after results on those cases had been seen, though nothing was fitted to them. Formation energies were checked only for 8 interstitial 3d metals in Si, and were 0.43 eV (16%) from measured ones on average, and mostly too low.", "formation_energies": "They are VASP's, all lowered by 0.18 eV, which is our DFT code's difference from it on single points at a charge of +2, each with its own elements. That is because VASP's PAW files here are lighter."}, "values": {"host_band_gap_in_HSE06_eV": 5.79, "stable_charges": [2, 1, 0, -1, -2], "transition_levels": [{"charges": "+2/+1", "above_valence_band_eV": 4.54, "below_conduction_band_eV": 1.25}, {"charges": "+1/0", "above_valence_band_eV": 5.18, "below_conduction_band_eV": 0.61}, {"charges": "0/-1", "above_valence_band_eV": 5.62, "below_conduction_band_eV": 0.17}, {"charges": "-1/-2", "above_valence_band_eV": 5.78, "below_conduction_band_eV": 0.01}], "formation_energy_with_fermi_level_at_valence_band_top_eV": {"+2": 2.19, "+1": 6.73, "0": 11.91, "-1": 17.53, "-2": 23.31}, "formation_energy_with_fermi_level_in_mid_gap_eV": 7.98, "growth_for_these_energies": {"favours_the_defect": "most", "chemical_potentials_from_elements_at_0_K_eV": {"Cl": -1.49, "N": -2.63}, "in_equilibrium_with": ["elemental B", "solid BCl₃ from the Materials Project"]}, "unpaired_electrons": {"+2": 0, "+1": 1, "0": 0, "-1": 1, "-2": 0}}, "bader_charges": {"method": "Bader's partition of r²SCAN's density in our DFT code, on VASP's structures and spins, in units of e. They are usually much smaller than formal charges.", "by_the_cell's_charge": {"+2": {"guest": -0.82, "atom_that_it_replaces": -2.26, "nearest_neighbours": [{"element": "B", "count": 4, "mean_charge": 2.27, "in_the_perfect_crystal": 2.26}]}, "+1": {"guest": -0.81, "atom_that_it_replaces": -2.26, "nearest_neighbours": [{"element": "B", "count": 4, "mean_charge": 2.16, "in_the_perfect_crystal": 2.26}]}, "0": {"guest": -0.81, "atom_that_it_replaces": -2.26, "nearest_neighbours": [{"element": "B", "count": 3, "mean_charge": 2.25, "in_the_perfect_crystal": 2.26}]}, "−1": {"guest": -0.8, "atom_that_it_replaces": -2.26, "nearest_neighbours": [{"element": "B", "count": 3, "mean_charge": 2.11, "in_the_perfect_crystal": 2.26}]}, "−2": {"guest": -0.81, "atom_that_it_replaces": -2.26, "nearest_neighbours": [{"element": "B", "count": 2, "mean_charge": 2.25, "in_the_perfect_crystal": 2.26}]}}}, "second_code": {"method": "Our DFT code repeated the stable states in r²SCAN as single points on VASP's structures and spins, with its own PAW files and its own energies of the elements. It then searched each for a lower electronic state, with the spin free and the atoms held. The structures, the band edges, any change in a larger supercell and any hydrogen-like estimate are taken from the first calculation, so those aren't checked.", "levels_above_valence_band": {"(+2/+1)": {"VASP_eV": 4.54, "dft_eV": 4.57, "difference_as_percent_of_the_gap": 0.4}, "(+1/0)": {"VASP_eV": 5.18, "dft_eV": 5.18, "difference_as_percent_of_the_gap": 0.0}, "(0/−1)": {"VASP_eV": 5.62, "dft_eV": 5.61, "difference_as_percent_of_the_gap": -0.2}, "(−1/−2)": {"VASP_eV": 5.78, "dft_eV": 5.74, "difference_as_percent_of_the_gap": -0.8}}, "formation_energy_from_the_elements_in_mid_gap": {"VASP_eV": 9.3, "dft_eV": 9.12, "difference_as_percent": -2.0}, "search_by_charge": {"+2": "It found no state more than 0.05 eV lower.", "+1": "It found no state more than 0.05 eV lower.", "0": "It found no state more than 0.05 eV lower.", "−1": "It found no state more than 0.05 eV lower.", "−2": "It found no state more than 0.05 eV lower."}}, "g0w0": {"method": "Our DFT code ran G₀W₀ from r²SCAN, without spin–orbit coupling, on the host's own cell, with a k-mesh of 6×6×6, and on the defect's closed shells, with the supercell's 128 sites and one k-point. A closed shell's quasiparticle gives the level with the atoms held, and our own code corrects that for the cell's size, taking its charge as a point. VASP's energy of the relaxation that follows is added where an electron leaves, and subtracted where one arrives. A level that takes several electrons at once is the mean of its steps. These levels weren't converged in the cell's size or checked against measurements, and a d or f level can depend strongly on the functional from which G₀W₀ starts.", "host's_gap_eV": 6.64, "levels": {"(+2/+1)": {"r²SCAN's_level_as_percent_of_HSE06's_gap": 78, "G₀W₀'s_level_above_its_valence_band_eV": 4.98, "as_percent_of_its_gap": 75, "steps": [{"from_charge": 2, "to_charge": 1, "G₀W₀'s_level_with_the_atoms_held_eV": 5.52, "r²SCAN's_relaxation_energy_eV": 0.61, "change_in_a_larger_supercell_eV": 0.07}]}, "(+1/0)": {"r²SCAN's_level_as_percent_of_HSE06's_gap": 89, "G₀W₀'s_level_above_its_valence_band_eV": 5.53, "as_percent_of_its_gap": 83, "steps": [{"from_charge": 0, "to_charge": 1, "G₀W₀'s_level_with_the_atoms_held_eV": 4.39, "r²SCAN's_relaxation_energy_eV": 1.07, "change_in_a_larger_supercell_eV": 0.07}]}, "(0/−1)": {"r²SCAN's_level_as_percent_of_HSE06's_gap": 97, "G₀W₀'s_level_above_its_valence_band_eV": 6.17, "as_percent_of_its_gap": 93, "steps": [{"from_charge": 0, "to_charge": -1, "G₀W₀'s_level_with_the_atoms_held_eV": 7.19, "r²SCAN's_relaxation_energy_eV": 0.8, "change_in_a_larger_supercell_eV": -0.22}]}, "(−1/−2)": {"r²SCAN's_level_as_percent_of_HSE06's_gap": 100, "G₀W₀'s_level_above_its_valence_band_eV": 6.06, "as_percent_of_its_gap": 91, "steps": [{"from_charge": -2, "to_charge": -1, "G₀W₀'s_level_with_the_atoms_held_eV": 4.53, "r²SCAN's_relaxation_energy_eV": 1.61, "change_in_a_larger_supercell_eV": -0.07}]}}}}, "HSE06": {"method": {"name": "HSE06 supercell at one k-point, with the atoms relaxed from where r²SCAN left them after a search in PBEsol, and corrected for its size, with r²SCAN's changes of energy in a larger supercell of 280 atoms", "program": "Our DFT code, after the semilocal runs in VASP 6.6.1, with our own scripts for the search, the relaxations and the size correction", "known_error": "As it's run here, against 18 measured levels of s and p elements on a site (13 in Si or Ge), this method was 0.08 eV off on average, or 9% of the gap (36% at worst), and mostly too high, where guessing mid-gap is 32% off. That passed our mark. The tests of the method as it's run here weren't blind: the calculation, and our rules for which values count, were refined after results on those cases had been seen, though nothing was fitted to them."}, "values": {"host_band_gap_eV": 5.79, "stable_charges": [2, 1, 0, -1, -2], "transition_levels": [{"charges": "+2/+1", "above_valence_band_eV": 4.51, "below_conduction_band_eV": 1.28}, {"charges": "+1/0", "above_valence_band_eV": 5.06, "below_conduction_band_eV": 0.73}, {"charges": "0/-1", "above_valence_band_eV": 5.51, "below_conduction_band_eV": 0.28}, {"charges": "-1/-2", "above_valence_band_eV": 5.56, "below_conduction_band_eV": 0.23}], "capture_of_a_carrier": {"charge_before": 1, "captures": "hole", "zero_phonon_line_eV": 4.51, "relaxation_energy_eV": 1.01, "mean_phonon_energy_meV": 107, "huang_rhys_factor": 9.4, "classical_barrier_to_nonradiative_capture_eV": 3.05, "emission_peak_if_radiative_eV": 3.5, "emission_width_at_300_K_eV": 0.78}}}, "DD-RSH-CAM": {"method": {"name": "DD-RSH-CAM supercell at one k-point, with the atoms relaxed from where r²SCAN left them after a search in PBEsol, and corrected for its size, with r²SCAN's changes of energy in a larger supercell of 280 atoms", "program": "Our DFT code, after the semilocal runs in VASP 6.6.1, with our own scripts for the search, the relaxations and the size correction", "known_error": "As it's run here, against 16 measured levels of s and p elements on a site (13 in Si or Ge), this method was 0.10 eV off on average, or 10% of the gap (42% at worst), and mostly too high, where guessing mid-gap is 31% off. That passed our mark. It gave no value for 2 more. The tests of the method as it's run here weren't blind: the calculation, and our rules for which values count, were refined after results on those cases had been seen, though nothing was fitted to them."}, "values": {"host_band_gap_eV": 6.54, "stable_charges": [2, 1, 0, -1, -2], "transition_levels": [{"charges": "+2/+1", "above_valence_band_eV": 5.04, "below_conduction_band_eV": 1.5}, {"charges": "+1/0", "above_valence_band_eV": 5.59, "below_conduction_band_eV": 0.95}, {"charges": "0/-1", "above_valence_band_eV": 6.01, "below_conduction_band_eV": 0.53}, {"charges": "-1/-2", "above_valence_band_eV": 6.07, "below_conduction_band_eV": 0.47}], "capture_of_a_carrier": {"charge_before": 1, "captures": "hole", "zero_phonon_line_eV": 5.04, "relaxation_energy_eV": 1.03, "mean_phonon_energy_meV": 108, "huang_rhys_factor": 9.5, "classical_barrier_to_nonradiative_capture_eV": 3.92, "emission_peak_if_radiative_eV": 4.01, "emission_width_at_300_K_eV": 0.8}}}}, "formation_energy_from_the_elements_in_mid_gap": {"about": "The guest comes from its element at 0 K, and any atom that it replaces returns to its own, so no compound limits their chemical potentials. The Fermi level is in the middle of HSE06's gap, and each method has its own lowest charge there. The elements have r²SCAN's structures and magnetic orders in each method, but for weak moments and moves worth under 0.05 eV, and any change that r²SCAN found in a larger supercell is added in each. Unless it's noted otherwise, the r²SCAN and rev-vdW-DF2 values are VASP's, shifted by our DFT code's difference from it on single points in r²SCAN. The HSE06 value comes from the same code and supercells as its levels, with no dispersion forces. The rev-vdW-DF2 value comes from single points in VASP on r²SCAN's structures and spins, at each charge within 0.5 eV of the lowest in r²SCAN. HSE06's and rev-vdW-DF2's formation energies haven't been checked against measurements.", "r²SCAN": {"program": "VASP, shifted towards our DFT code", "charge": 2, "energy_eV": 9.12}, "HSE06": {"program": "our DFT code", "charge": 2, "energy_eV": 9.24, "by_charge_with_fermi_level_at_valence_band_top_eV": {"+2": 3.45, "+1": 7.96, "0": 13.02, "−1": 18.54, "−2": 24.09}}, "rev-vdW-DF2": {"program": "VASP, shifted towards our DFT code", "charge": 2, "energy_eV": 9.14}, "agreement": {"on_the_sign": "they agree", "spread_eV": 0.12, "spread_as_percent_of_the_mean_size": 1}}, "explaining_quantities": {"about": "These are for the first supercell, and the charges that came out stable, except those whose energy is only an estimate. Each functional relaxes from the last one's structure, and stops once it's predicted to gain under 8 meV more (16 in r²SCAN, after its first step), so distances may be a few hundredths of an Å off its own minimum, or still the last one's. One k-point can split bonds that should be equal, by as much as 6% for a soft centre in a narrow gap, and so a splitting of that size doesn't show a real distortion. A guest's move off its site may be false too. Orbitals are Kohn–Sham ones at the supercell's one k-point, which misses the band edges, and count from that functional's own valence-band top with no correction for the cell's charge, so they aren't transition levels. The nearest atoms needn't all be bonded.", "host_band_edges_on_r²SCAN's_structure_with_the_mean_potentials_aligned": {"r²SCAN": {"valence_band_top_eV": 0.0, "conduction_band_bottom_eV": 4.98}, "HSE06": {"valence_band_top_eV": -0.7, "conduction_band_bottom_eV": 5.09}}, "host_static_permittivity_in_r²SCAN_principal_values": [6.9, 6.9, 6.9], "r²SCAN": {"moments_and_shares": "within VASP's atomic spheres", "nearest_atoms_of_the_replaced_atom_Å": {"B": [1.56, 1.56, 1.56, 1.56]}, "by_charge": {"+2": {"nearest_atoms_Å": {"B": [1.85, 1.86, 1.86, 1.86]}, "guest_off_its_site_Å": 0.01, "largest_move_of_a_host_atom_Å": 0.3, "the_cell's_moment_μB": 0, "highest_filled_orbital": {"eV": -0.32, "percent_on_the_guest": 1}, "lowest_empty_orbital": {"eV": 4.95, "percent_on_the_guest": 7}}, "+1": {"nearest_atoms_Å": {"B": [1.82, 1.83, 1.83, 2.11]}, "guest_off_its_site_Å": 0.01, "largest_move_of_a_host_atom_Å": 0.55, "the_cell's_moment_μB": 1, "moment_on_the_guest_μB": 0.02, "highest_filled_orbital": {"eV": 3.9, "percent_on_the_guest": 5}, "lowest_empty_orbital": {"eV": 5.11, "percent_on_the_guest": 5}}, "0": {"nearest_atoms_Å": {"B": [1.83, 1.83, 1.83, 2.24]}, "guest_off_its_site_Å": 0.04, "largest_move_of_a_host_atom_Å": 0.72, "the_cell's_moment_μB": 0, "highest_filled_orbital": {"eV": 3.7, "percent_on_the_guest": 1}, "lowest_empty_orbital": {"eV": 5.58, "percent_on_the_guest": 3}}, "-1": {"nearest_atoms_Å": {"B": [1.78, 1.78, 2.12, 2.21]}, "guest_off_its_site_Å": 0.02, "largest_move_of_a_host_atom_Å": 0.67, "the_cell's_moment_μB": 1, "moment_on_the_guest_μB": 0.02, "highest_filled_orbital": {"eV": 4.11, "percent_on_the_guest": 6}, "lowest_empty_orbital": {"eV": 5.47, "percent_on_the_guest": 3}}, "-2": {"nearest_atoms_Å": {"B": [1.76, 1.77, 2.23, 2.23]}, "guest_off_its_site_Å": 0.01, "largest_move_of_a_host_atom_Å": 0.66, "the_cell's_moment_μB": 0, "highest_filled_orbital": {"eV": 3.12, "percent_on_the_guest": 2}, "lowest_empty_orbital": {"eV": 5.81, "percent_on_the_guest": 0}}}}, "HSE06": {"moments_and_shares": "Hirshfeld's and Voronoi's, in our DFT code", "nearest_atoms_of_the_replaced_atom_Å": {"B": [1.56, 1.56, 1.56, 1.56]}, "by_charge": {"+2": {"nearest_atoms_Å": {"B": [1.86, 1.86, 1.86, 1.86]}, "guest_off_its_site_Å": 0.0, "largest_move_of_a_host_atom_Å": 0.3, "the_cell's_moment_μB": 0, "highest_filled_orbital": {"eV": -0.35, "percent_on_the_guest": 0}, "lowest_empty_orbital": {"eV": 5.74, "percent_on_the_guest": 5}}, "+1": {"nearest_atoms_Å": {"B": [1.83, 1.83, 1.83, 2.12]}, "guest_off_its_site_Å": 0.01, "largest_move_of_a_host_atom_Å": 0.57, "the_cell's_moment_μB": 1, "moment_on_the_guest_μB": 0.06, "highest_filled_orbital": {"eV": 4.25, "percent_on_the_guest": 5}, "lowest_empty_orbital": {"eV": 5.88, "percent_on_the_guest": 3}}, "0": {"nearest_atoms_Å": {"B": [1.82, 1.83, 1.83, 2.24]}, "guest_off_its_site_Å": 0.03, "largest_move_of_a_host_atom_Å": 0.71, "the_cell's_moment_μB": 0, "highest_filled_orbital": {"eV": 4.02, "percent_on_the_guest": 2}, "lowest_empty_orbital": {"eV": 6.4, "percent_on_the_guest": 4}}, "-1": {"nearest_atoms_Å": {"B": [1.78, 1.78, 2.11, 2.22]}, "guest_off_its_site_Å": 0.01, "largest_move_of_a_host_atom_Å": 0.66, "the_cell's_moment_μB": 1, "moment_on_the_guest_μB": 0.06, "highest_filled_orbital": {"eV": 4.57, "percent_on_the_guest": 5}, "lowest_empty_orbital": {"eV": 6.25, "percent_on_the_guest": 3}}, "-2": {"nearest_atoms_Å": {"B": [1.77, 1.78, 2.21, 2.22]}, "guest_off_its_site_Å": 0.01, "largest_move_of_a_host_atom_Å": 0.65, "the_cell's_moment_μB": 0, "highest_filled_orbital": {"eV": 3.23, "percent_on_the_guest": 3}, "lowest_empty_orbital": {"eV": 6.63, "percent_on_the_guest": 1}}}}, "DD-RSH-CAM": {"moments_and_shares": "Hirshfeld's and Voronoi's, in our DFT code", "nearest_atoms_of_the_replaced_atom_Å": {"B": [1.56, 1.56, 1.56, 1.56]}, "by_charge": {"+2": {"nearest_atoms_Å": {"B": [1.86, 1.86, 1.86, 1.86]}, "guest_off_its_site_Å": 0.0, "largest_move_of_a_host_atom_Å": 0.3, "the_cell's_moment_μB": 0, "highest_filled_orbital": {"eV": -0.37, "percent_on_the_guest": 0}, "lowest_empty_orbital": {"eV": 6.55, "percent_on_the_guest": 5}}, "+1": {"nearest_atoms_Å": {"B": [1.83, 1.83, 1.83, 2.12]}, "guest_off_its_site_Å": 0.01, "largest_move_of_a_host_atom_Å": 0.57, "the_cell's_moment_μB": 1, "moment_on_the_guest_μB": 0.05, "highest_filled_orbital": {"eV": 4.41, "percent_on_the_guest": 4}, "lowest_empty_orbital": {"eV": 6.69, "percent_on_the_guest": 3}}, "0": {"nearest_atoms_Å": {"B": [1.83, 1.83, 1.83, 2.24]}, "guest_off_its_site_Å": 0.03, "largest_move_of_a_host_atom_Å": 0.7, "the_cell's_moment_μB": 0, "highest_filled_orbital": {"eV": 4.18, "percent_on_the_guest": 2}, "lowest_empty_orbital": {"eV": 7.19, "percent_on_the_guest": 4}}, "-1": {"nearest_atoms_Å": {"B": [1.78, 1.79, 2.11, 2.22]}, "guest_off_its_site_Å": 0.01, "largest_move_of_a_host_atom_Å": 0.66, "the_cell's_moment_μB": 1, "moment_on_the_guest_μB": 0.06, "highest_filled_orbital": {"eV": 4.73, "percent_on_the_guest": 5}, "lowest_empty_orbital": {"eV": 7.06, "percent_on_the_guest": 3}}, "-2": {"nearest_atoms_Å": {"B": [1.77, 1.78, 2.21, 2.22]}, "guest_off_its_site_Å": 0.01, "largest_move_of_a_host_atom_Å": 0.65, "the_cell's_moment_μB": 0, "highest_filled_orbital": {"eV": 3.33, "percent_on_the_guest": 3}, "lowest_empty_orbital": {"eV": 7.41, "percent_on_the_guest": 1}}}}}, "structure": {"host": {"relaxed_in": "r²SCAN", "relaxed_by": "our DFT code", "cell": {"a": 3.61}, "sites": [["B", "4a", 0, 0, 0], ["N", "4c", 0.25, 0.25, 0.25]], "starting_structure": "a measured one from the Crystallography Open Database"}, "defect_in_r²SCAN": {"supercell_vectors_Å": [[-7.219, 0.0, 7.219], [0.0, 7.219, 7.219], [-7.219, 7.219, 0.0]], "the_16_nearest_atoms_from_the_guest_by_charge_Å": {"+2": [["B", 1.07, -1.08, 1.07], ["B", 1.07, 1.07, -1.08], ["B", -1.08, 1.07, 1.07], ["B", -1.07, -1.07, -1.08], ["N", -0.01, 1.82, 1.82], ["N", 1.82, -0.01, 1.82], ["N", 1.82, 1.82, -0.02], ["N", 0.01, -1.83, 1.82], ["N", -1.83, 0.01, 1.82], ["N", 1.83, -1.83, 0.0], ["N", -1.83, -1.83, -0.02], ["N", 1.82, 0.01, -1.83], ["N", -0.01, -1.83, -1.83], ["N", -1.83, 1.83, 0.0], ["N", 0.01, 1.83, -1.83], ["N", -1.83, -0.01, -1.83]], "+1": [["B", -1.05, 1.05, 1.06], ["B", -1.06, -1.06, -1.04], ["B", 1.05, -1.05, 1.06], ["B", 1.23, 1.22, -1.21], ["N", -1.83, -0.01, -1.82], ["N", -0.01, -1.83, -1.82], ["N", -1.82, 1.83, 0.02], ["N", -0.01, 1.82, 1.83], ["N", 1.83, -1.83, 0.02], ["N", 1.83, -0.01, 1.83], ["N", -1.83, 0.01, 1.84], ["N", -1.83, -1.83, 0.0], ["N", 0.01, -1.83, 1.83], ["N", -0.01, 1.84, -1.83], ["N", 1.84, -0.01, -1.84], ["N", 1.85, 1.84, 0.02]], "0": [["B", -1.08, -1.08, -1.01], ["B", 1.02, -1.07, 1.08], ["B", -1.07, 1.02, 1.08], ["B", 1.3, 1.3, -1.29], ["N", -0.06, 1.81, -1.8], ["N", 1.81, -0.06, -1.81], ["N", 1.82, 1.82, 0.07], ["N", -0.03, -1.85, -1.8], ["N", -1.85, -0.03, -1.8], ["N", -1.85, 1.8, 0.04], ["N", 1.8, -1.85, 0.04], ["N", -0.03, 1.8, 1.86], ["N", 1.81, -0.03, 1.86], ["N", -1.85, -1.85, 0.02], ["N", -1.85, -0.01, 1.85], ["N", -0.01, -1.85, 1.85]], "-1": [["B", 1.0, 1.03, -1.05], ["B", -1.04, -1.01, -1.04], ["B", -1.23, 1.22, 1.21], ["B", 1.26, -1.28, 1.28], ["N", -0.11, -1.8, 1.79], ["N", 1.81, 1.83, -0.03], ["N", -1.85, -1.81, -0.03], ["N", 1.83, -1.83, -0.04], ["N", -0.02, -1.82, -1.84], ["N", 1.81, 0.02, -1.85], ["N", 1.83, 0.04, 1.83], ["N", -0.01, 1.83, -1.84], ["N", -1.84, 0.0, -1.84], ["N", 0.0, 1.85, 1.83], ["N", -1.87, 0.0, 1.83], ["N", -1.86, 1.85, -0.02]], "-2": [["B", -1.03, -1.01, -1.02], ["B", -1.02, 1.02, 1.02], ["B", 1.3, -1.27, 1.29], ["B", 1.3, 1.28, -1.29], ["N", 1.82, -0.09, -1.81], ["N", -1.81, 0.0, -1.82], ["N", -1.81, 0.01, 1.82], ["N", 1.82, 0.09, 1.81], ["N", -1.82, -1.82, -0.01], ["N", -1.82, 1.83, 0.02], ["N", -0.01, -1.83, -1.83], ["N", -0.01, 1.84, 1.83], ["N", -0.02, 1.85, -1.83], ["N", -0.01, -1.85, 1.84], ["N", 1.85, -1.86, -0.02], ["N", 1.85, 1.87, 0.02]]}}}, "notes": {"on all the methods": ["Charges from +2 to −2 were calculated, in a supercell of 128 atoms whose images lie 10.2 Å apart. There, at one mean-value k-point, away from Γ, VASP relaxed 75 defect structures with PBEsol, and then, with r²SCAN, the best at each charge that the defect held. A relaxation stops, often at its first step in the second functional, once it is predicted to gain under 4 meV more in the first or 8 meV in the second (16 after its first step), and that gain is counted. One that runs out of steps may have up to 50 meV left. The size correction (after Kumagai and Oba) uses a static permittivity of 6.9. Of the structures in PBEsol, 52 began from random distortions, at charges of +2, +1, 0, −1 and −2. Where PBEsol left other forms near the best there, the lowest few were relaxed in r²SCAN too. Last, three in PBEsol began from the best structure of a nearby charge. That stage, with its finds carried to nearby charges, lowered the first supercell's own state by 0.31 eV at −1.", "Only the nearest neighbours are listed, so longer bonds may be left out.", "Every value leaves out spin–orbit coupling, which in r²SCAN hardly changes the host's gap.", "The host was relaxed with its symmetry kept. On a coarser k-mesh that both codes took, VASP's gap with the supercell's PAW files differs from our DFT code's in HSE06 by −0.008 eV (−0.1%), and in DD-RSH-CAM by −0.005 eV (−0.1%).", "DD-RSH-CAM's share of exact exchange comes from the electronic permittivity in r²SCAN, and wasn't made self-consistent. Fitted to the screening in the random-phase approximation on r²SCAN's bands, its inverse range is 1.65 Å⁻¹.", "The search can still miss a lower structure. In 91 settled defects of a random sample, twelve further random starting structures at each charge that they held lowered the least energy at some Fermi level by over 0.1 eV in 11, in r²SCAN's first supercell. The median of those falls was 0.4 eV (17% of the gap), and the largest 1.9 eV. Counting unstable charges too, 27 of 424 states fell by over 0.1 eV. This record's values include no such further random structures.", "At a charge of −1, the stage with random starts replaced the search's earlier state, for a gain of under 0.5 eV. That earlier state didn't go on to any larger supercell or hybrid, where it could be the lower. ", "To scale any error here, 0.1 eV is 1.7% of this crystal's gap in HSE06. The tests and other runs of ours that the methods' notes cite mostly used earlier builds of the programs."], "on r²SCAN": ["Aligned by the mean electrostatic potential, HSE06's valence-band top lies 0.70 eV below r²SCAN's, and its conduction-band bottom 0.11 eV above r²SCAN's, whose gap is 4.98 eV with the supercell's settings. Unless it is said below, a deep level stays put while those edges move, so its depth changes by that edge's shift.", "With r²SCAN, VASP also relaxed the states that are stable or nearly so in a larger supercell, of 280 atoms whose images lie 13.0 Å apart, and corrected them likewise. That changed their energies by −0.13 eV at +2, −0.06 eV at +1, +0.01 eV at 0, −0.20 eV at −1 and −0.28 eV at −2. The results include those changes, while the structures and the relaxation that follows a capture are the first cell's. Any other charge takes the change of the nearest one that was repeated. Counting from the valence-band top, the first cell alone gave (+2/+1) at 4.47 eV; (+1/0) at 5.11 eV. A still larger cell might move (0/−1) and the formation energy by up to as much again, either way.", "At a charge of +2, it has 4 B at 1.86 Å, where N had 4 B at 1.56 Å. At a charge of +1, with one unpaired electron and 60% of the atoms' spin on one B, it has 4 B at 1.82 to 2.11 Å, where N had 4 B at 1.56 Å. At a charge of 0, it has 3 B at 1.83 Å, where N had 4 B at 1.56 Å (of which 1 B is now 2.24 Å away), and one B atom has moved 0.7 Å away from the defect's site. At a charge of −1, with one unpaired electron and 58% of the atoms' spin on one B, it has 3 B at 1.78 to 2.12 Å, where N had 4 B at 1.56 Å (of which 1 B is now 2.21 Å away). At a charge of −2, it has 2 B at 1.76 Å, where N had 4 B at 1.56 Å (of which 2 B are now 2.23 Å away).", "Of that relaxation, 0.15 eV is the correction for the cell's size, mostly for the ions' polarisation beyond it. The motion and its forces are only those within the cell. That makes the band 0.76 eV wide at half its height in the cold, and 0.77 eV at 300 K. The two states' parabolas cross 3.4 eV up, which is the classical barrier to capture without light. Any error in HSE06's gap passes into these energies. Stiff modes rule the phonons' mean energy, so the Huang–Rhys factor is a lower bound. In our tests of an earlier version of this method in GaN, emission peaks were 0.15 to 0.9 eV too low, or 4 to 26% of its gap.", "That near the conduction-band bottom, and at so high a charge, (−1/−2) may not lie in the gap at all, given the error of the correction for the cell's size.", "Cl₂ and N₂ are taken as no richer than at 1000 K and 1 bar, and all else is at 0 K.", "The supercell's shape and volume were held, and the strain around this Cl reaches its images, so the formation energies may be too high or too low.", "The size correction reaches 1.5 eV in the first supercell, so the energy at a charge of +2 is less sure. The level (−1/−2) lies inside r²SCAN's own conduction band, and would leave the gap if it moved with that edge to HSE06's. The charge −1 is stable by only 0.08 eV, which is within this method's error, so it may not be stable at all. HSE06 often makes so wide a gap too narrow, by a few tenths of an eV or, in the widest, by over 2 eV, so levels may lie further from one edge or both than is given, and one just inside the true gap may be missed. The edges' error also passes into the formation energies of charged states, and of those with a shallow or localised carrier.", "The chemical potentials rest on energies at 0 K in r²SCAN, by our DFT code, of the elements, the host and any competing phases, each relaxed within its symmetry and searched for lower magnetic states in small cells. Those phases were picked from lists of known and predicted crystals by earlier calculations and learned potentials' estimates, so one may have been missed. Unmeasured cells that seem to be only the host with a little of the guest weren't counted.", "The potentials depend on a compound that is made of molecules, and is counted as a solid at 0 K. If it's a gas in a real growth, the defect's cost could differ by an eV or more."], "on HSE06": ["Our DFT code then relaxed the perfect cell and five of the defect's structures in HSE06, on the same lattice. The perfect cell's atoms hardly moved. The valence-band top is the perfect cell's highest level, moved by HSE06's step from its k-point to the true top, and the gap of 5.8 eV is HSE06's by our DFT code.", "At each structure's end our DFT code searched for a lower electronic state, with the net spin free. The atoms were held in that search, so it can miss a state that is lower only once they have moved. For the states that count it found none more than 0.03 eV lower.", "With r²SCAN, VASP also relaxed the states that are stable or nearly so in a larger supercell, of 280 atoms whose images lie 13.0 Å apart, and corrected them likewise. That changed their energies by −0.13 eV at +2, −0.06 eV at +1, +0.01 eV at 0, −0.20 eV at −1 and −0.28 eV at −2. HSE06 wasn't run in that cell, and its energies at those charges are given the same changes. A still larger cell might move a level by up to as much again, either way. Any other charge takes the change of the nearest one that was repeated.", "As the Fermi level rises through the gap, the defect's charge goes from +2 to +1, then 0, then −1, then −2. (+2/+1) lies 4.51 eV above the valence-band top and 1.28 eV below the conduction-band bottom. (+1/0) lies 5.06 eV above the valence-band top and 0.73 eV below the conduction-band bottom. (0/−1) lies 5.51 eV above the valence-band top and 0.28 eV below the conduction-band bottom. (−1/−2) lies 5.56 eV above the valence-band top and 0.23 eV below the conduction-band bottom.", "At a charge of +2, it has 4 B at 1.86 Å, where N had 4 B at 1.56 Å. At a charge of +1, with one unpaired electron, it has 4 B at 1.83 to 2.12 Å, where N had 4 B at 1.56 Å. At a charge of 0, it has 3 B at 1.83 Å, where N had 4 B at 1.56 Å (of which 1 B is now 2.24 Å away), and one B atom has moved 0.7 Å away from the defect's site. At a charge of −1, with one unpaired electron, it has 3 B at 1.78 to 2.11 Å, where N had 4 B at 1.56 Å (of which 1 B is now 2.22 Å away). At a charge of −2, it has 2 B at 1.77 Å, where N had 4 B at 1.56 Å (of which 2 B are now 2.22 Å away).", "The defect's own relaxation in HSE06 gained 0.01 eV at +2, 0.01 eV at +1, 0.01 eV at 0, 0.01 eV at −1 and 0.02 eV at −2.", "At a charge of +1 the defect can capture a hole from the valence-band top, which frees 4.51 eV. The atoms then move, by 1.0 amu^½ Å in mass-weighted distance, and give 1.01 eV to phonons, so the emission peaks at 3.50 eV. Of that relaxation, 0.13 eV is the correction for the cell's size, mostly for the ions' polarisation beyond it. The motion and its forces are only those within the cell. By the forces that set off that motion, the phonons' mean energy is 107 meV, and so the Huang–Rhys factor is 9.4. That makes the band 0.77 eV wide at half its height in the cold, and 0.78 eV at 300 K. The two states' parabolas cross 3.0 eV up, which is the classical barrier to capture without light. Any error in HSE06's gap passes into these energies. Stiff modes rule the phonons' mean energy, so the Huang–Rhys factor is a lower bound. This hybrid's light, as it's calculated here, wasn't checked against measurement.", "That near the conduction-band bottom, and at so high a charge, (−1/−2) may not lie in the gap at all, given the error of the correction for the cell's size.", "The charge −1 is stable by only 0.02 eV, which is within this method's error, so it may not be stable at all. HSE06 often makes so wide a gap too narrow, by a few tenths of an eV or, in the widest, by over 2 eV, so levels may lie further from one edge or both than is given, and one just inside the true gap may be missed."], "on DD-RSH-CAM": ["Our DFT code then relaxed the perfect cell and five of the defect's structures in DD-RSH-CAM, on the same lattice. The perfect cell's atoms hardly moved. The valence-band top is the perfect cell's highest level, moved by DD-RSH-CAM's step from its k-point to the true top, and the gap of 6.5 eV is DD-RSH-CAM's by our DFT code. DD-RSH-CAM's share of exact exchange falls from 100% at short range to 22% at long range, which is the inverse of the crystal's electronic permittivity, and is half way between at 0.3 Å.", "At each structure's end our DFT code searched for a lower electronic state, with the net spin free. The atoms were held in that search, so it can miss a state that is lower only once they have moved. For the states that count it found none more than 0.03 eV lower.", "With r²SCAN, VASP also relaxed the states that are stable or nearly so in a larger supercell, of 280 atoms whose images lie 13.0 Å apart, and corrected them likewise. That changed their energies by −0.13 eV at +2, −0.06 eV at +1, +0.01 eV at 0, −0.20 eV at −1 and −0.28 eV at −2. DD-RSH-CAM wasn't run in that cell, and its energies at those charges are given the same changes. A still larger cell might move a level by up to as much again, either way. Any other charge takes the change of the nearest one that was repeated.", "As the Fermi level rises through the gap, the defect's charge goes from +2 to +1, then 0, then −1, then −2. (+2/+1) lies 5.04 eV above the valence-band top and 1.50 eV below the conduction-band bottom. (+1/0) lies 5.59 eV above the valence-band top and 0.95 eV below the conduction-band bottom. (0/−1) lies 6.01 eV above the valence-band top and 0.53 eV below the conduction-band bottom. (−1/−2) lies 6.07 eV above the valence-band top and 0.47 eV below the conduction-band bottom.", "That puts (+2/+1) 1.25 eV, (+1/0) 0.61 eV, (0/−1) 0.17 eV and (−1/−2) 0.01 eV below HSE06's conduction-band bottom.", "At a charge of +2, it has 4 B at 1.86 Å, where N had 4 B at 1.56 Å. At a charge of +1, with one unpaired electron, it has 4 B at 1.83 to 2.12 Å, where N had 4 B at 1.56 Å. At a charge of 0, it has 3 B at 1.83 Å, where N had 4 B at 1.56 Å (of which 1 B is now 2.24 Å away), and one B atom has moved 0.7 Å away from the defect's site. At a charge of −1, with one unpaired electron, it has 3 B at 1.78 to 2.11 Å, where N had 4 B at 1.56 Å (of which 1 B is now 2.22 Å away). At a charge of −2, it has 2 B at 1.78 Å, where N had 4 B at 1.56 Å (of which 2 B are now 2.22 Å away).", "The defect's own relaxation in DD-RSH-CAM gained 0.02 eV at +2, 0.01 eV at +1, 0.01 eV at 0, 0.02 eV at −1 and 0.02 eV at −2.", "At a charge of +1 the defect can capture a hole from the valence-band top, which frees 5.04 eV. The atoms then move, by 1.0 amu^½ Å in mass-weighted distance, and give 1.03 eV to phonons, so the emission peaks at 4.01 eV. Of that relaxation, 0.13 eV is the correction for the cell's size, mostly for the ions' polarisation beyond it. The motion and its forces are only those within the cell. That makes the band 0.79 eV wide at half its height in the cold, and 0.80 eV at 300 K. The two states' parabolas cross 3.9 eV up, which is the classical barrier to capture without light. Any error in DD-RSH-CAM's gap passes into these energies. Stiff modes rule the phonons' mean energy, so the Huang–Rhys factor is a lower bound. This hybrid's light, as it's calculated here, wasn't checked against measurement.", "The charge −1 is stable by only 0.03 eV, which is within this method's error, so it may not be stable at all."]}, "run_times": ["HSE06 single point, with a search for lower states, in our DFT code, 2 runs (128 atoms): 180 to 215 s each on 8 vCPUs (AMD EPYC, Intel Xeon).", "HSE06 relaxation, with a search for lower states, in our DFT code, 6 runs (128 atoms): 81 to 641 s each on 8 vCPUs (AMD EPYC, Intel Xeon).", "HSE06 band edges of the host in our DFT code (2 atoms): 5 s on 16 vCPUs (AMD EPYC).", "DD-RSH-CAM single point, with a search for lower states, in our DFT code, 2 runs (128 atoms): 109 to 271 s each on 8 vCPUs (AMD EPYC).", "DD-RSH-CAM relaxation, with a search for lower states, in our DFT code, 6 runs (128 atoms): 178 to 893 s each on 8 vCPUs (AMD EPYC, Intel Xeon).", "DD-RSH-CAM band edges of the host in our DFT code (2 atoms): 8 s on 16 vCPUs (AMD EPYC).", "HSE06 single point of a reference in our DFT code, 2 runs (2 atoms): 6 to 8 s each on 8 vCPUs (AMD EPYC).", "r²SCAN single point, with a search for lower states, in our DFT code, 6 runs (128 atoms): 38 to 194 s each on 8 vCPUs (AMD EPYC, Intel Xeon).", "r²SCAN single point of a reference in our DFT code, 2 runs (2 atoms): 3 to 5 s each on 8 vCPUs (AMD EPYC).", "G₀W₀ of the host in our DFT code (2 atoms): 7 s on 16 vCPUs (AMD EPYC).", "G₀W₀ of a doped supercell in our DFT code, 3 runs (128 atoms): 113 to 123 s each on 16 vCPUs (Intel Xeon)."]}